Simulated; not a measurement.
{"formula": "BiTa7O19", "space_group": "P-6c2", "property": "point defect", "of": {"defect": "Nd on Bi's site"}, "method": {"name": "r²SCAN supercell at one k-point, searched from several starting structures in PBEsol, corrected for its size, and set against HSE06's band edges, with the 4f electrons of Nd held in the core, as many as Nd³⁺ has", "program": "VASP 6.6.1, with our DFT code for the band edges and the permittivity, and pydefect 0.10.1 for the correction", "known_error": "This sort of defect wasn't checked systematically, but donors' levels deeper than 0.1 eV were 0.4 eV from measured ones on average, and anion vacancies' 0.6 eV; any level at which the 4f shell of Nd gains or loses an electron is missing, and so is any charge that needs one; formation energies were 0.5 eV off for Schottky and Frenkel pairs, nearly all in halides, and a like calculation of neutral oxygen vacancies was 0.8 eV off."}, "notes": ["Charges from +2 to −2 were calculated, in a supercell of 162 atoms whose images lie 10.8 Å apart. There, at one mean-value k-point, away from Γ, VASP relaxed 17 defect structures with PBEsol, and then, with r²SCAN, the best at each charge that the defect held. A relaxation stops, often at its first step in the second functional, once it is predicted to gain under 4 meV more in the first or 8 meV in the second, and that gain is counted. One that runs out of steps may have up to 50 meV left. The size correction (after Kumagai and Oba) uses a static permittivity of 40 to 75 by axis.", "The 4f electrons of Nd are held in the core, so any band edge, level or trapping that they would bring is left out.", "O₂ is taken as no richer than at 1000 K and 1 bar, and all else is at 0 K.", "The remaining notes are on the crystal's structure and ground state.", "With spin–orbit coupling a gap in r²SCAN is usually too narrow, so it needn't be nearer the real one than the gap without."], "caution": "Some of these results are doubtful; see the notes after them.", "structure": {"cell": {"a": 6.226, "c": 20.055}, "sites": [["Bi", "2a", 0, 0, 0], ["Ta", "2c", "1/3", "2/3", 0], ["Ta", "12l", 0.0266, 0.3341, 0.1564], ["O", "4g", 0, 0, 0.134], ["O", "4h", "1/3", "2/3", 0.1669], ["O", "6k", 0.0437, 0.2922, 0.25], ["O", "12l", 0.0991, 0.3832, 0.0571], ["O", "12l", 0.4209, 0.0875, 0.6537]], "relaxed_in": "r²SCAN", "starting_structure": "a measured one from the Crystallography Open Database"}, "values": {"host_band_gap_eV": 4.42, "stable_charges": [0], "further_charges_may_be_stable": true, "transition_levels": [], "formation_energy_with_fermi_level_at_valence_band_top_eV": {"0": 0.03}, "formation_energy_with_fermi_level_in_mid_gap_eV": 0.03, "growth_for_these_energies": {"favours_the_defect": "most", "chemical_potentials_from_elements_at_0_K_eV": {"Nd": -9.06, "Bi": -2.36}, "in_equilibrium_with": ["solid NdTa₇O₁₉ from the Materials Project"]}}, "ground_state": {"method": "r²SCAN", "program": "our DFT code", "energy_above_hull_meV_per_atom": 0, "magnetic_order": "none"}, "notes_on_the_results": {"notes": ["Aligned by the mean electrostatic potential, HSE06's valence-band top lies 0.55 eV below r²SCAN's, and its conduction-band bottom 0.30 eV above r²SCAN's, whose gap is 3.57 eV with the supercell's settings. These values leave out spin–orbit coupling, which narrows the ground state's gap by 0.31 eV. Unless it is said below, a deep level stays put while those edges move, so its depth changes by that edge's shift.", "The charges' crossing (+2/0) lies 0.32 eV above the valence-band top.", "At a charge of 0, it has 8 O at 2.44 to 2.59 Å, where Bi had 8 O at 2.43 to 2.69 Å. At a charge of +2, it has 8 O at 2.33 to 2.79 Å, where Bi had 8 O at 2.43 to 2.69 Å, and lies 0.3 Å off the site, and one O atom has moved 1.0 Å off its site, and two O have formed a bond of 1.54 Å. At a charge of +1 the defect has the localised hole. It is shared by two O, which close from 2.74 to 2.24 Å and hold 42% and 33% of its orbital.", "The following capture's numbers are only for information, and aren't settled, since the energy of one of its two charges isn't. At a charge of +1 the defect can capture an electron from the conduction-band bottom, which frees 3.83 eV. The atoms then move, by 5.4 amu^½ Å in mass-weighted distance, and give 1.29 eV to phonons, so the emission peaks at 2.54 eV. Of that relaxation, 0.17 eV is the correction for the cell's size, mostly for the ions' polarisation beyond it. The motion and its forces are only those within the cell. By the forces that set off that motion, the phonons' mean energy is 63 meV, and so the Huang–Rhys factor is 20. That makes the band 0.67 eV wide at half its height in the cold, and 0.73 eV at 300 K. The two states' parabolas cross 1.2 eV up, which is the classical barrier to capture without light. Any error in HSE06's gap passes into these energies.", "A hole traps itself beside it by 0.59 eV, and in the perfect crystal by 0.62 eV, so the defect hardly binds it, and the energy and levels at a charge of +1 aren't counted. Whether a charge more positive than 0 is stable isn't known, since that turns on an energy that this method can't give.", "These numbers aren't settled, and are only for information. With the Fermi level at the valence-band top, the formation energy came out at −0.61 eV at a charge of +2 and −0.55 eV at +1. A localised carrier's energy is from an orbital of the distorted cell without it, and moves with its band edge from r²SCAN to HSE06. Counted from the valence-band top, the runs put the level (+2/+1) at 0.06 eV and the level (+1/0) at 0.59 eV.", "An electron that might trap itself beside it wasn't sought. This Nd has no valence electron left to give once the defect's charge is 0, so at +2 the further holes are on the host's atoms. Only the nearest neighbours are listed, so longer bonds may be left out. In such a compound of Bi and Ta, HSE06's gap may be too wide as well as too narrow, and the levels' depths err with it. The edges' error also passes into the formation energies of charged states, and of those with a shallow or localised carrier.", "The remaining notes are on the crystal's structure and ground state.", "The ground state's band edges weren't searched for again with spin–orbit coupling, so its gap with that may be too wide.", "Without spin–orbit coupling, a wide gap in r²SCAN of an oxide of Bi is typically within about 10% of the measured edge of absorption."]}, "run_times": {"this_property": ["Our DFT code, r²SCAN single point (54 atoms, 32 k-points): 49 s on 4 vCPUs (AMD EPYC).", "Our DFT code, HSE06 single point with band energies (54 atoms, 9 k-points, bands at 1 k-point): 3.2 min on 16 vCPUs (AMD EPYC).", "Our DFT code, r²SCAN single point with band energies (54 atoms, 50 k-points, bands at 4 k-points): 45 s on 4 vCPUs (Intel Xeon 6975P-C).", "Our DFT code, r²SCAN DFPT Γ-point phonons, permittivity and Born charges with their ground state (54 atoms, 32 k-points, further k-points of its own for the field's response): 8.1 min on 16 vCPUs (AMD EPYC).", "pydefect, finite-size charge corrections, 18 runs: 2 to 5 s each on 4 vCPUs, summing to 55 s.", "Its runs, timed or not, include those on the perfect crystal, and any on an element, but not those behind its hull of competing phases."]}}